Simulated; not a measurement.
{"formula": "Sc2NiPtC", "space_group": "P4/mmm", "property": "vacancy", "of": {"defect": "Pt vacancy", "charge": 0}, "method": {"name": "r²SCAN supercell, relaxed in a fixed cell", "program": "dft", "known_error": "In 25 pure metals the vacancy's energy was 0.3 eV from the measured one on average and up to 1.1 eV off; no alloy or metallic compound was checked, and of magnetic compounds only two oxides, whose O vacancies were 0.3 and 0.9 eV too high."}, "notes": ["It is in a supercell of 55 atoms that repeats every 9.6 Å.", "In the compound the chemical potential of Pt is at most its element's, and wherever it is lower, the vacancy costs less by as much.", "The values leave out spin–orbit coupling."], "values": {"formation_energy_with_its_atom_put_in_its_element_eV": 2.22, "the_same_with_no_atom_moved_eV": 2.33, "element_as": "fcc Pt (space group Fm-3m)", "change_of_net_moment_muB": 0.0}, "structure": {"cell": {"a": 4.556, "c": 3.585}, "sites": [["Sc", "2e", 0, 0.5, 0.5], ["Ni", "1a", 0, 0, 0], ["Pt", "1c", 0.5, 0.5, 0], ["C", "1b", 0, 0, 0.5]], "relaxed_in": "r²SCAN", "starting_structure": "a calculated one from the Alexandria database"}, "ground_state": {"method": "r²SCAN", "program": "dft", "energy_above_hull_meV_per_atom": 73, "magnetic_order": "none"}, "notes_on_the_results": {"notes": ["Relaxing moves the nearest atoms: 8 Sc by 0.07 Å outwards; 4 Ni by 0.01 Å inwards.", "A learned potential (PET-OMat) gave DFT its first guess, and found no other low minimum by pushing the atoms around this vacancy."]}, "run_times": {"this_property": ["The learned potential PET-OMat, relaxations of a supercell with a vacancy (54 atoms, 1 defect position): 57 s on 16 vCPUs (Intel Xeon).", "r²SCAN relaxation in a fixed cell, 2 runs (3×3×3 k-mesh): 39 s (54 atoms, 5 steps) and 63 s (55 atoms, 4 steps) on 16 vCPUs.", "r²SCAN single point, 5 runs: from 27 s (5 atoms, 1,980 k-points) to 4.5 min (54 atoms, 180 k-points) on 16 vCPUs, summing to 9.6 min.", "r²SCAN single point (5 atoms, 297 k-points): 29 s on 4 vCPUs (Intel Xeon).", "Together these used 3.3 vCPU-hours.", "Its runs, timed or not, include those on the perfect crystal, but not any shared ones behind its element's energy."]}}